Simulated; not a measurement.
{"material": "bilayer PdTe", "family": "van der Waals bilayers", "design": {"layer": "PdTe"}, "joint": "bilayer PdTe", "method": "Two layers in vacuum, at 0 K, with their atoms and lattice relaxed in r²SCAN+rVV10 (PAW, 500 eV, and 700 eV for the lattice). They are also pressed up to 1.2 Å closer and relaxed again, and the lower minimum is kept. Stiffnesses are those between the layers' centres of mass, with each plane of atoms free to move as a whole, and that for shear is the mean of two directions. The parted layers keep the joint's lattice. Where a crystal has two unlike gaps that alternate, only one is calculated. Band gaps are found on a k-mesh, where any spin–orbit shift is r²SCAN's, and any shift to HSE06 is interpolated from a mesh that may be coarser. Energies and forces have no spin–orbit coupling or dipole correction. No other stacking, magnetic order or charge-density wave is sought.", "check_against_measurements": {"summary": "Against the shear modes of few-layer graphene, hBN and 18 stacks of chalcogenides, measured by Raman scattering or pump and probe, the mean shear stiffness was 38% off in a change between two of them, and it met the check's bar only without Bi₂Te₃ (Zhao et al., 2014), which had been set aside beforehand. It was too low in every case, and by 26 to 62% in the tellurides, among them MnBi₂Te₄ (Bartram et al., 2022), the only magnet or ternary, and one crystal's softer direction was threefold off (Froehlicher et al., 2017). Against breathing modes the normal stiffness was too low in 17 of 20 crystals, and most of its error is from Bi₂Te₃ and MnBi₂Te₄, whose measurements others contradict. The gap was 0.15 Å wider on average than 26 bulk crystals' (Crystallography Open Database), or 0.08 Å without the four whose outermost atoms are pnictogens. The work of separation missed its bar, and at 0.19 J/m² off in a change did no better than predicting none.", "properties": {"shear stiffness": {"bar": "met", "least_change_taken_as_resolved": "40%"}, "normal stiffness": {"bar": "missed, with an error in a change of 76% on all 20 crystals, against a bar of 28%, and 104% for predicting no change", "least_change_taken_as_resolved": "80%"}, "gap between the layers": {"bar": "missed, with an error in a change of 0.33 Å, against a bar of 0.15, and 0.64 for predicting no change", "least_change_taken_as_resolved": "0.35 Å"}}, "failed": {"work of separation": "an error in a change of 0.19 J/m², against a bar of 0.10 and 0.19 for predicting no change"}}, "start": "The layers began as they lie in a library's structure of the crystal, which a learned potential had relaxed. The library doesn't list that structure as measured. Their gap began at 2.73 Å. Once relaxed, they were pressed 1.1 Å closer and relaxed again, which led to the same energy, within 0.002 J/m².", "spins": "The calculation has no spin polarisation.", "k_mesh": [16, 16], "values": {"normal_stiffness_GPa_per_nm": 157.3, "breathing_mode_per_cm": 39.0, "breathing_mode_share_of_rigid_motion": 0.97, "shear_stiffness_GPa_per_nm": 46.3, "shear_modes_per_cm": [21.4, 21.4], "gap_between_outermost_nuclei_angstrom": 2.611, "nearest_atoms": "Te–Te", "nearest_distance_angstrom": 3.48, "work_of_separation_J_per_m2": 0.847, "rigid_pull_angstrom_and_J_per_m2": [[-0.3525, 0.1513], [-0.1725, 0.032], [0.0075, 0.0], [0.1875, 0.0261], [0.3675, 0.0815], [0.5475, 0.152], [0.7275, 0.2279], [0.9075, 0.3035], [1.0875, 0.375]], "one_layer_as_it_lies_in_the_joint": {"method": "r²SCAN+rVV10 without spin–orbit coupling", "band_gap_eV": 0}, "bilayer": {"method": "r²SCAN+rVV10 without spin–orbit coupling", "band_gap_eV": 0}}, "structure_before_relaxing": {"lattice_angstrom": [[4.0735, 0.0, 0.0], [-2.0368, 3.5278, 0.0], [0.0, 0.0, 25.92]], "symbols": ["Te", "Pd", "Pd", "Te", "Te", "Pd", "Pd", "Te"], "positions_angstrom": [[0.0, 0.0, 11.595], [0.0, 2.352, 10.406], [2.037, 1.176, 9.02], [0.0, 0.0, 7.831], [2.037, 1.176, 18.089], [0.0, 0.0, 16.9], [0.0, 2.352, 15.514], [2.037, 1.176, 14.325]], "layer": [0, 0, 0, 0, 1, 1, 1, 1]}, "structure": {"lattice_angstrom": [[3.9719, 0.0, 0.0], [-1.9859, 3.4397, 0.0], [0.0, 0.0, 25.92]], "symbols": ["Te", "Pd", "Pd", "Te", "Te", "Pd", "Pd", "Te"], "positions_angstrom": [[0.0, 0.0, 11.651], [0.0, 2.293, 10.382], [1.986, 1.147, 8.989], [0.0, 0.0, 7.756], [1.986, 1.147, 18.156], [0.0, 0.0, 16.923], [0.0, 2.293, 15.53], [1.986, 1.147, 14.262]], "layer": [0, 0, 0, 0, 1, 1, 1, 1]}, "run_times": ["r²SCAN+rVV10 relaxation of the lattice in the DFT code, 2 runs (8 atoms): 128 to 208 s each on 16 vCPUs (Intel Xeon).", "r²SCAN+rVV10 relaxation (8 atoms): 16 s on 16 vCPUs (AMD EPYC).", "r²SCAN+rVV10 relaxation, 2 runs (4 atoms): 58 s each on 4 vCPUs (Intel Xeon).", "r²SCAN+rVV10 single points, 6 runs (8 atoms): 47 to 393 s each on 16 vCPUs (AMD EPYC, Intel Xeon).", "r²SCAN+rVV10 band edges, 2 runs (4 to 8 atoms): 5 to 17 s each on 16 vCPUs (AMD EPYC)."]}